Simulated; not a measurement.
{"title": "HBr breaking the Si–Ge dimer bond of (*Ge)(*GeH)(*Si)Si(OH), on Si₀.₅Ge₀.₅(100), with OH on each dimer's Si and H on its Ge, on alternate sides of the row, at site 2", "sort": "cleavage of a dimer bond", "process": "chemical etching, by neutral molecules or atoms in a vacuum, with no ions, light or solvent", "equation": "(*Ge)(*GeH)(*Si)Si(OH) + HBr(g) → (*Ge)(*Si)SiBr(OH) + *GeH₂", "notation": "A star marks an atom that is bound to the rest of the solid, a dot a dangling bond, and (g) one molecule or atom in the gas.", "surface": "Si₀.₅Ge₀.₅(100), with OH on each dimer's Si and H on its Ge, on alternate sides of the row.", "molecules": ["HBr, hydrogen bromide"], "series": [{"series": "A molecule breaks one of a surface atom's bonds (the proton's relay: none; the surface: Si₀.₅Ge₀.₅(100), with OH on each dimer's Si and H on its Ge, on alternate sides of the row; the site: 2; the bond: to *GeH (a dimer bond); the atom's end groups: (OH); the atom's bonds to the solid: 3)", "what_changes": "the etchant", "here": "HBr"}, {"series": "A molecule breaks one of a surface atom's bonds (the etchant: HBr; the proton's relay: none; the surface: Si₀.₅Ge₀.₅(100), with OH on each dimer's Si and H on its Ge, on alternate sides of the row; the site: 2; the atom's end groups: (OH); the atom's bonds to the solid: 3; the kind of bond: one to the solid)", "what_changes": "the bond", "here": "to *GeH (a dimer bond)"}, {"series": "A molecule breaks one of a surface atom's bonds (the etchant: HBr; the proton's relay: none; the atom's end groups: (OH); the atom's bonds to the solid: 3; the kind of bond: one to the solid)", "what_changes": "the surface and its site, and where an atom has unlike bonds the one that breaks", "here": "Si₀.₅Ge₀.₅(100), with OH on each dimer's Si and H on its Ge, on alternate sides of the row; site 2; (*Ge)(*GeH)(*Si)Si(OH); bond to *GeH (a dimer bond)"}], "method": {"slab": "The slab was cut from the bulk crystal, with 7 atomic layers and an H-capped back. The lowest 2 layers and their H are held. The best arrangements from annealing with the learned potential PET-MAD-S were at most 0.01 eV lower in DFT. For this record DFT relaxed all but the 32 held atoms of the slab's 84 (Ge₂₈Si₂₈H₂₄O₄), in a periodic cell of 11.07 by 11.07 Å at 90° (1.22 nm²) that is 27.5 Å high. The cell's sides and the held atoms' places were set beforehand, with our DFT code, another plane-wave PAW code.", "dft": "Plane-wave PAW DFT in VASP 6.6.1, with a cutoff of 500 eV, a 2×2 mesh of k-points shifted from Γ by 0.5 and 0.5 of a step, Gaussian smearing of 0.01 eV and a dipole correction. Each gas is one molecule in a box, at the same cutoff. The PAW datasets are VASP's Br_GW, Ge_GW, Ge_d, H_GW, O_GW_new and Si, whose projectors are applied in real space on slabs. Of an element's two, the one with the d shell as valence is for its atoms in the bonds that the search named, those that leave, those bound to N, O or F before the step, and a gas's. Structures were converged on r²SCAN+rVV10's own forces, to 0.03 eV/Å unless a doubt says otherwise, by our optimiser, in which a learned potential only chooses the next point. Each energy is then a single point from a fresh start, with its total moment held at a whole number. Where a closed shell on a slab had orbitals that polarise easily, or a narrow gap, a start with opposed moments was tried too, and a triplet if that won, if the gap was narrow or, in r²SCAN+rVV10, if one atom had filled and empty levels close together. A molecule with a small gap was tried at other total moments. Other methods began from r²SCAN+rVV10's moments, and on a slab kept an open shell's total. The lowest state is given, and that search can miss a lower one. The values in HSE06-D3(BJ), rev-vdW-DF2 and RPBE are such single points on r²SCAN+rVV10's structures, and not those methods' own minima or saddles. RPBE has no dispersion term, so can put a state that dispersion binds, as it does a large adsorbed molecule, far too high. Short launches in RPBE start each run, seed its spins, and print the charges of r²SCAN+rVV10's orbitals, which they then hold still. Their energies and forces, of which VASP can warn, aren't used. HSE06's exact exchange is on VASP's coarser grid (PRECFOCK = Fast), which by an estimate puts about 1% of such cases off by 0.02 to 0.05 eV, or over 10% of a small value.", "search": "Paths were searched with the potential PET-MAD (PET-MAD-S 1.6, learned from r²SCAN without spin), with D3(BJ) added. From 1 choice of reacting atoms it relaxed 335 poses with the bonds half made, tried to climb from 52 of them to saddles, and drove the bonds from 30 other starts, and found 3 paths, repeats included. 2 of the lowest paths were then tried in DFT. A path, or another reaction altogether, may exist. Beside those counts, a second search from 38 new starts, with another learned potential, offered DFT one further path.", "zero_point_terms": "They are harmonic, from the vibrations of 11 atoms at and around the reacting bonds, with all the others held. DFT's are from central differences of 0.03 Å, which soften the turning of an X–H, so that a free H₂'s or HF's reads up to about 200i cm⁻¹. "}, "known_errors": ["Where 17 saddles from the same search were set against experiments, mostly for small molecules on silicon and metals, r²SCAN+rVV10's energy from the gas was off by 0.38 eV on average (70% of their mean size), and too low in 16. Against seven measured activation energies of eliminations from silanes, halodisilanes and germanes in the gas, r²SCAN+rVV10 with zero-point terms was off by 0.18 eV on average (8%), and missed our mark on the changes between like reactions (0.28 eV off, or about 100% of their mean size). On those molecules ωB97M-V (7%) and CCSD(T) (5%) met our marks. The highest step of one atom's removal didn't predict the measured activation energies of eight whole etches of Si and SiO₂, and missed our mark. Three of those, all by halogens or their atoms, had a stage for which no path to a stable product was found, and the other five were off by 0.8 eV on average (about 80%). These checks, and any counts of repeated searches, are from calculations in our DFT code, another code. The quickest 26 of 28 steps that were searched afresh in both codes had the same sort of outcome, though in one a search found only a part of the path. Their r²SCAN+rVV10 barriers and other energies differed by a mean 0.018 eV (under 2%), and by at most 0.05 eV but for two reaction energies (0.13 and 0.28 eV), whose searches probably found different products. The other 2 weren't compared.", "In a random 44 steps with a whole barrier, a harder search from another seed moved that by a mean 0.04 eV (3%), and lowered no highest saddle by over 0.05 eV, but in two it found only a barrier 0.3 or 0.5 eV (5 or 48%) higher. Of eight with a partial or stray path, it lowered one by 1.05 eV (75% of those barriers' mean). Of 11 with no barrier, it gave a saddle in one. ", "Energies are electronic ones, extrapolated to no smearing, with no zero-point, thermal or entropy terms and no spin–orbit coupling. They hold for this slab and coverage, and the slab's size wasn't varied for this case."], "doubts": ["The alloy is one random arrangement, with each layer half Ge and every dimer Si–Ge, whereas Ge gathers at a real face."], "reacting_bonds": {"mechanism_searched": "The reacting Si atom gains Br, and the Ge atom from which it parts gains H.", "where_the_product's_search_began": "directly", "bonds_to_form": ["Si49–Br85", "Ge52–H86"], "bonds_to_break": ["Br85–H86", "Si49–Ge52"]}, "outcome": "No path for this step was found, so the barrier is unknown. The search ended thus: “It reacted in another way first.” The product is the lowest that a separate search with the potential found, relaxed by DFT.", "values": [{"quantity": "barrier", "definition": "No path was found.", "eV": null}, {"quantity": "adsorption energy", "definition": "The energy of the adsorbed complex less that of the reactants apart. It's negative where the gas binds, before it reacts. Only places near the reacting sites were searched.", "eV": {"r²SCAN+rVV10": -0.45, "HSE06-D3(BJ)": -0.5, "rev-vdW-DF2": -0.46, "RPBE": -0.09}, "agreement": "The slab's 3 methods with dispersion agree on the sign, and span 0.05 eV, or 11% of r²SCAN+rVV10's value. RPBE, without dispersion, has the same sign as r²SCAN+rVV10.", "zero_point_term_to_add_eV": {"r²SCAN+rVV10": 0.04}}, {"quantity": "reaction energy", "definition": "The energy of the surface after the step less that of the reactants apart. It's negative where the step releases energy.", "eV": {"r²SCAN+rVV10": -1.11, "HSE06-D3(BJ)": -1.12, "rev-vdW-DF2": -1.02, "RPBE": -0.33}, "agreement": "The slab's 3 methods with dispersion agree on the sign, and span 0.10 eV, or 9% of r²SCAN+rVV10's value. RPBE, without dispersion, has the same sign as r²SCAN+rVV10.", "zero_point_term_to_add_eV": {"r²SCAN+rVV10": 0.07}}], "states": {"about": "All of these are r²SCAN+rVV10's, unless a key names another method. An atom's number is its place in the cell, and a bonded neighbour is any atom within about 1.3 times the sum of the covalent radii, which at a saddle can be a mere contact. Energies count from the surface before the step, with any arriving gas far away. Stiff vibrations are the harmonic ones above 1300 cm⁻¹, of the atoms around the reacting bonds alone. A slab's gap and edges are those of the whole thin slab at its k-points, surface states and underside included, so they aren't the material's own. Those points omit Γ, so they can overstate even the slab's gap, and serve only to compare states. Where a molecule has no bound empty level, its LUMO is a state of its box. The dipole is the whole cell's, and is positive where its positive end is on top. Bader's charges are left out where their basins were doubtful, and on a slab with covalent bonds between like atoms, where their signs can mislead. Hirshfeld's are on another scale, and are usually several times smaller. ", "in_order": [{"state": "the surface before the step", "is": "a minimum", "lengths_Å": {"Si49–Ge52": 2.46}, "stiff_vibrations_per_cm": [2041, 3799], "bonded_neighbours_Å": {"Si49": "O73 1.66, Si42 2.36, Ge41 2.40, Ge52 2.46", "Ge52": "H78 1.54, Ge44 2.44, Ge45 2.45, Si49 2.46"}, "hirshfeld_charges_e": {"Si49": 0.18, "Ge52": 0.04}, "gap_eV": {"r²SCAN+rVV10": 1.49, "HSE06-D3(BJ)": 1.89}, "band_edges_from_the_vacuum_eV": {"r²SCAN+rVV10": {"highest_filled": -4.73, "lowest_empty": -3.24}, "HSE06-D3(BJ)": {"highest_filled": -4.99, "lowest_empty": -3.1}}, "dipole_e_Å": 0.22}, {"state": "the arriving gas", "is": "a molecule of HBr", "lengths_Å": {"Br85–H86": 1.42}, "stiff_vibrations_per_cm": [2650], "bonded_neighbours_Å": {"Br85": "H86 1.42", "H86": "Br85 1.42"}, "hirshfeld_charges_e": {"Br85": -0.09, "H86": 0.09}, "homo_lumo_gap_eV": {"r²SCAN+rVV10": 6.77, "HSE06-D3(BJ)": 7.31}}, {"state": "the adsorbed complex", "is": "a minimum off the path, the lowest that was found with the gas whole, which may lie at another site", "energy_eV": -0.45, "lengths_Å": {"Br85–H86": 1.48, "H86–O73": 1.64, "Br85–H80": 2.44}, "stiff_vibrations_per_cm": [1972, 2056, 3777], "bonded_neighbours_Å": {"O73": "H74 0.96, Si49 1.69", "H80": "O79 0.97", "Br85": "H86 1.48", "H86": "Br85 1.48"}, "hirshfeld_charges_e": {"O73": -0.24, "H80": 0.11, "Br85": -0.08, "H86": 0.06}, "gap_eV": {"r²SCAN+rVV10": 1.47, "HSE06-D3(BJ)": 1.87}, "dipole_e_Å": -0.05}, {"state": "the surface after the step", "is": "a minimum", "energy_eV": -1.11, "lengths_Å": {"Si49–Br85": 2.25, "Ge52–H86": 1.53, "Br85–H86": 2.85, "Si49–Ge52": 4.52}, "stiff_vibrations_per_cm": [2018, 2122, 3766], "bonded_neighbours_Å": {"Si49": "O73 1.65, Br85 2.25, Si42 2.35, Ge41 2.39", "Ge52": "H86 1.53, H78 1.55, Ge44 2.43, Ge45 2.44", "Br85": "Si49 2.25", "H86": "Ge52 1.53"}, "hirshfeld_charges_e": {"Si49": 0.22, "Ge52": 0.09, "Br85": -0.08, "H86": -0.07}, "gap_eV": {"r²SCAN+rVV10": 1.56, "HSE06-D3(BJ)": 1.97}, "band_edges_from_the_vacuum_eV": {"r²SCAN+rVV10": {"highest_filled": -4.84, "lowest_empty": -3.28}, "HSE06-D3(BJ)": {"highest_filled": -5.1, "lowest_empty": -3.13}}, "dipole_e_Å": 0.14}]}, "structures": {"about": "Positions in Å of the reacting groups and the atoms that hold them, with the vacuum along +z. The minima and saddles are r²SCAN+rVV10's. The slab is periodic in its plane, so two bonded atoms may be printed a cell apart.", "the surface before the step": "Ge41 4.21 4.08 13.97; Si42 6.98 6.84 13.84; Ge44 6.83 1.43 13.94; Ge45 9.64 4.22 13.86; Si49 6.04 5.10 15.13; Ge52 7.76 3.33 15.16; O73 5.57 5.55 16.66; H78 8.17 2.99 16.61", "the surface after the step": "Ge41 4.17 4.09 13.97; Si42 6.97 6.90 13.85; Ge44 6.84 1.36 13.96; Ge45 9.68 4.21 13.88; Si49 5.44 5.71 15.19; Ge52 8.60 2.48 15.21; O73 4.29 6.74 15.78; H78 9.69 1.38 15.20; Br85 6.47 4.88 17.00; H86 8.37 2.78 16.69"}, "run_times": ["search for the step's paths with the learned potential PET-MAD and D3(BJ), 2 runs (86 atoms): 3,842 to 3,958 s each on 16 vCPUs (AMD EPYC, Intel Xeon).", "starts for a second search with the learned potential PET-MAD and D3(BJ), 2 runs (86 atoms): 198 to 278 s each on 8 vCPUs (AMD EPYC).", "searches for saddles and their ends with a learned potential, and not DFT, 2 runs (86 atoms): 52 to 98 s each on one shared H100.", "single points on a second search's paths with the learned potential PET-MAD and D3(BJ), 2 runs (86 atoms): 33 to 47 s each on 4 vCPUs (AMD EPYC).", "r²SCAN+rVV10 relaxation in VASP, with the learned potential PET-MAD choosing the steps, 10 runs (84 to 86 atoms): 364 to 1,018 s each on 32 vCPUs (AMD EPYC).", "r²SCAN+rVV10 single point in VASP, after a rough start in RPBE, 10 runs (84 to 86 atoms): 293 to 456 s each on 32 vCPUs (AMD EPYC).", "r²SCAN+rVV10 relaxation of a molecule in VASP, with the learned potential PET-MAD choosing the steps (2 atoms): 61 s on 8 vCPUs (AMD EPYC).", "r²SCAN+rVV10 single point of a molecule in VASP, after a rough start in RPBE (2 atoms): 95 s on 8 vCPUs (AMD EPYC).", "r²SCAN+rVV10 search for saddles and their ends in VASP, with the learned potential PET-MAD choosing the steps, 2 runs (86 atoms): 11,205 to 20,963 s each on 32 vCPUs (AMD EPYC).", "search for the lowest product with the learned potential PET-MAD and D3(BJ) (86 atoms): 254 s on 16 vCPUs (Intel Xeon).", "rev-vdW-DF2 single point of a molecule in VASP, after a rough start in RPBE (2 atoms): 32 s on 8 vCPUs (AMD EPYC).", "RPBE single point of a molecule in VASP, after a rough start in RPBE (2 atoms): 15 s on 8 vCPUs (AMD EPYC).", "HSE06-D3(BJ) single point of a molecule in VASP, after a rough start in RPBE (2 atoms): 23 s on 8 vCPUs (AMD EPYC).", "rev-vdW-DF2 single point in VASP, after a rough start in RPBE, 4 runs (84 to 86 atoms): 231 to 341 s each on 16 vCPUs (AMD EPYC).", "RPBE single point in VASP, after a rough start in RPBE, 4 runs (84 to 86 atoms): 177 to 266 s each on 16 vCPUs (AMD EPYC, Intel Xeon).", "HSE06-D3(BJ) single point in VASP, after a rough start in RPBE, 4 runs (84 to 86 atoms): 691 to 1,183 s each on 32 vCPUs (AMD EPYC, Intel Xeon).", "r²SCAN+rVV10 force constants by finite differences in VASP, 4 runs (84 to 86 atoms): 4,758 to 7,523 s each on 32 vCPUs (AMD EPYC).", "r²SCAN+rVV10 force constants by finite differences in VASP (2 atoms): 238 s on 8 vCPUs (AMD EPYC)."]}